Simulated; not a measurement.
{"formula": "Ag3VO4", "space_group": "C2/c", "property": "relaxed structure and ground state", "method": {"name": "revPBE+D3", "program": "dft", "in_general": "The crystal is relaxed with density functional theory in a plane-wave PAW code, using revPBE+D3, with spin. That is revPBE, a GGA functional, with the D3(BJ) correction for dispersion forces. DFT starts from a learned potential's guess (PET-MAD or PET-OMat) where that lies near the starting structure, and from the starting structure too where the guess goes far. A few collinear magnetic orders are tried wherever a moment survives, and the relaxation keeps the starting symmetry unless such an order lowers it. All this is at 0 K, for perfectly ordered crystals, without zero-point energy, spin–orbit coupling or a Hubbard U."}, "structure": {"cell": {"a": 9.812, "b": 5.053, "c": 10.211, "beta": 114.99}, "sites": [["Ag", "4a", 0, 0, 0], ["Ag", "8f", 0.2378, 0.4495, 0.0938], ["V", "4e", 0, 0.5476, 0.25], ["O", "8f", 0.0957, 0.3438, 0.3955], ["O", "8f", 0.1229, 0.2535, 0.7086]], "relaxed_in": "revPBE+D3", "starting_structure": "a measured one from the Crystallography Open Database", "before_relaxation": {"space_group": "C2/c", "cell": {"a": 10.177, "b": 4.979, "c": 10.215, "beta": 115.69}, "sites": [["Ag", "4a", 0, 0, 0], ["Ag", "8f", 0.2398, 0.4592, 0.0977], ["V", "4e", 0, 0.5362, 0.25], ["O", "8f", 0.0936, 0.3343, 0.3973], ["O", "8f", 0.1185, 0.2639, 0.7107]]}}, "values": {"volume_Å3_per_atom": 14.34, "density_g_per_cm3": 6.35, "formation_energy_eV_per_atom": -0.958, "band_gap_eV": 0.86, "least_direct_gap_eV": 1.2, "magnetic_order": "none"}, "measured": ["Measured at 100 K: a = 10.177 Å, b = 4.979 Å, c = 10.215 Å and β = 115.69° (Cloet et al., Chemistry of Materials, 2012; COD 4001677). The relaxed volume is 1.6% smaller. In the measured cell, the relaxed fractional coordinates put every atom within 0.08 Å of its measured place."], "notes_on_the_results": {"notes": ["Relaxed Ag₃VO₄: space group C2/c, 16 atoms in the primitive cell, 14.34 Å³ per atom, 6.35 g/cm³", "Neighbours: Ag1 has 4 O (2 at 2.34 and 2 at 2.43 Å) and 4 Ag (2 at 3.10 and 2 at 3.11 Å) [AgO₄ square, angles 82 to 98°]. Ag2 has 4 O (2 at 2.16 to 2.18 and 2 at 2.45 to 2.55 Å, the nearest two 179° apart) and 3 Ag (1 at 2.86, 1 at 3.10 and 1 at 3.11 Å) [AgO₄, with angles of 79 to 179°]. V has 4 O (2 at 1.72 and 2 at 1.75 Å) [VO₄ tetrahedron]. O1 has 1 V at 1.72 Å and 3 Ag (1 at 2.18, 1 at 2.43 and 1 at 2.55 Å). O2 has 1 V at 1.75 Å and 3 Ag (1 at 2.16, 1 at 2.34 and 1 at 2.45 Å). The shortest Ag–V distance is 3.13 Å.", "Formation energy: −0.958 eV per atom, from fcc Ag (space group Fm-3m), bcc V (space group Im-3m) and O₂ molecules.", "Magnetism: no moments. No lower state came from starting with parallel or opposed spins.", "Band gap (revPBE+D3): 0.86 eV, indirect, from a point near k = (0, 0.59, 0) to a point near k = (0, 0.15, 0). The least direct gap is 1.20 eV, at a point near k = (0, 0.33, 0). Here k is in the reciprocal axes of the conventional cell."]}, "run_times": {"this_calculation": ["revPBE+D3 single point, 6 runs (16 atoms): from 15 s (50 k-points, spin-polarised) to 50 s (64 k-points, spin-polarised, light settings) on 4 vCPUs (Intel Xeon), summing to 3.1 min.", "revPBE+D3 relaxation (16 atoms, 50 k-points, 7 steps): 22 s on 4 vCPUs (Intel Xeon).", "revPBE+D3 relaxation (16 atoms, 100 k-points, 2 steps): 8 s on 16 vCPUs (AMD EPYC).", "revPBE+D3 single point with band energies (16 atoms, 108 k-points, bands at 170 k-points): 11 s on 16 vCPUs (Intel Xeon).", "revPBE+D3 single point with band energies (16 atoms, 108 k-points, bands at 30 k-points): 21 s on 4 vCPUs (Intel Xeon).", "s-dftd3, D3 dispersion energies at several volumes (16 atoms): 1 s on 4 vCPUs (AMD EPYC).", "Together these used 21 vCPU-minutes."]}}